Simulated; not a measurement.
{"title": "HF replacing OH on (*NH)₂(*O)Si(OH), with H₂O as the proton's relay, on amorphous Si₂N₂O with 1.7 NH₂, 3.4 OH and 3.4 NH per nm², at site 1", "sort": "exchange of an end group", "process": "chemical etching, by neutral molecules or atoms in a vacuum, with no ions, light or solvent", "equation": "(*NH)₂(*O)Si(OH) + HF(g) + H₂O(g) → (*NH)₂(*O)SiF + H₂O(g) + H₂O(g)", "notation": "A star marks an atom that is bound to the rest of the solid, a dot a dangling bond, and (g) one molecule or atom in the gas.", "surface": "amorphous Si₂N₂O with 1.7 NH₂, 3.4 OH and 3.4 NH per nm². The values are those of this slab's site 1 alone, and a glass's other sites can differ widely, even with the same formula.", "molecules": ["HF, hydrogen fluoride", "H₂O, water"], "series": [{"series": "A molecule breaks one of a surface atom's bonds (the etchant: HF; the surface: amorphous Si₂N₂O with 1.7 NH₂, 3.4 OH and 3.4 NH per nm²; the site: 1; the bond: to OH; the atom's end groups: (OH); the atom's bonds to the solid: 3)", "what_changes": "the proton's relay", "here": "H₂O"}, {"series": "A molecule breaks one of a surface atom's bonds (the etchant: HF; the proton's relay: H₂O; the atom's end groups: (OH); the atom's bonds to the solid: 3; the kind of bond: an end group's)", "what_changes": "the surface and its site", "here": "amorphous Si₂N₂O with 1.7 NH₂, 3.4 OH and 3.4 NH per nm²; site 1; (*NH)₂(*O)Si(OH); bond to OH"}], "method": {"slab": "The slab was cut from a glass that learned NEP potentials quenched from the melt, and that r²SCAN+rVV10 relaxed to zero stress. Its lower part is held, and the cut bonds there are capped with H. The learned PET-MAD-S 1.6 annealed both the glass and the slab's top, and r²SCAN+rVV10 then chose among several forms. For this record DFT relaxed all but the 43 held atoms of the slab's 115 (Si₃₅N₃₈H₂₄O₁₈), in a periodic cell of 10.92 by 10.79 Å at 90° (1.18 nm²) that is 27.5 Å high. The cell's sides and the held atoms' places were set beforehand, with our DFT code, another plane-wave PAW code.", "dft": "Plane-wave PAW DFT in VASP 6.6.1, with a cutoff of 500 eV, the Γ point alone, Gaussian smearing of 0.01 eV and a dipole correction. Each gas is one molecule in a box, at the same cutoff. The PAW datasets are VASP's F_GW_new, H_GW, N_GW_new, O_GW_new and Si, whose projectors are applied in real space on slabs. Structures were converged on r²SCAN+rVV10's own forces, to 0.03 eV/Å unless a doubt says otherwise, by our optimiser, in which a learned potential only chooses the next point. Each energy is then a single point from a fresh start, with its total moment held at a whole number. Where a closed shell on a slab had orbitals that polarise easily, or a narrow gap, a start with opposed moments was tried too, and a triplet if that won, if the gap was narrow or, in r²SCAN+rVV10, if one atom had filled and empty levels close together. A molecule with a small gap was tried at other total moments. Other methods began from r²SCAN+rVV10's moments, and on a slab kept an open shell's total. The lowest state is given, and that search can miss a lower one. The values in HSE06-D3(BJ), rev-vdW-DF2 and RPBE are such single points on r²SCAN+rVV10's structures, and not those methods' own minima or saddles. RPBE has no dispersion term, so can put a state that dispersion binds, as it does a large adsorbed molecule, far too high. Short launches in RPBE start each run, seed its spins, and print the charges of r²SCAN+rVV10's orbitals, which they then hold still. Their energies and forces, of which VASP can warn, aren't used. HSE06's exact exchange is on VASP's coarser grid (PRECFOCK = Fast), which by an estimate puts about 1% of such cases off by 0.02 to 0.05 eV, or over 10% of a small value.", "search": "Paths were searched with the potential PET-MAD (PET-MAD-S 1.6, learned from r²SCAN without spin), with D3(BJ) added. From 1 choice of reacting atoms it relaxed 179 poses with the bonds half made, tried to climb from 28 of them to saddles, and drove the bonds from 16 other starts, and found 38 paths, repeats included. 6 of the lowest paths were then tried in DFT. The record gives one that runs downhill from the gas if there is one, and otherwise the lowest, preferring those without side reactions. Each saddle has a negative curvature in DFT, and was followed down on both sides. A lower path, or another reaction altogether, may exist. Any barrier between the gas and the path's start wasn't searched for in DFT. Beside those counts, a second search from 40 new starts, with another learned potential, offered DFT two further paths. The path that is given came from it. The lowest product was also sought by a second search, from new starts. Adsorbed forms were then sought again, by 350 relaxations on PET-MAD, this time also keeping those in which a proton passes to a base. Some began on the nearby NH₂ groups, which was only tried for hydrogen halides. DFT relaxed 1 of the new forms, which gave the adsorbed complex.", "zero_point_terms": "They are harmonic, from the vibrations of 13 atoms at and around the reacting bonds, with all the others held. DFT's are from central differences of 0.03 Å, which soften the turning of an X–H, so that a free H₂'s or HF's reads up to about 200i cm⁻¹. "}, "known_errors": ["Where 17 saddles from the same search were set against experiments, mostly for small molecules on silicon and metals, r²SCAN+rVV10's energy from the gas was off by 0.38 eV on average (70% of their mean size), and too low in 16. Against seven measured activation energies of eliminations from silanes, halodisilanes and germanes in the gas, r²SCAN+rVV10 with zero-point terms was off by 0.18 eV on average (8%), and missed our mark on the changes between like reactions (0.28 eV off, or about 100% of their mean size). On those molecules ωB97M-V (7%) and CCSD(T) (5%) met our marks. The highest step of one atom's removal didn't predict the measured activation energies of eight whole etches of Si and SiO₂, and missed our mark. Three of those, all by halogens or their atoms, had a stage for which no path to a stable product was found, and the other five were off by 0.8 eV on average (about 80%). These checks, and any counts of repeated searches, are from calculations in our DFT code, another code. The quickest 26 of 28 steps that were searched afresh in both codes had the same sort of outcome, though in one a search found only a part of the path. Their r²SCAN+rVV10 barriers and other energies differed by a mean 0.018 eV (under 2%), and by at most 0.05 eV but for two reaction energies (0.13 and 0.28 eV), whose searches probably found different products. The other 2 weren't compared.", "In a random 44 steps with a whole barrier, a harder search from another seed moved that by a mean 0.04 eV (3%), and lowered no highest saddle by over 0.05 eV, but in two it found only a barrier 0.3 or 0.5 eV (5 or 48%) higher. Of eight with a partial or stray path, it lowered one by 1.05 eV (75% of those barriers' mean). Of 11 with no barrier, it gave a saddle in one. ", "Energies are electronic ones, extrapolated to no smearing, with no zero-point, thermal or entropy terms and no spin–orbit coupling. They hold for this slab and coverage, and the slab's size wasn't varied for this case.", "A lower adsorbed form may still lie nearby. "], "doubts": ["This is one patch of 1.2 nm² of one glass, whose sites differ from each other and from other patches'. Its top has tetrahedra that share an edge, which may be unusually reactive.", "Some of these results are doubtful; see the notes after them."], "reacting_bonds": {"mechanism_searched": "The reacting Si atom gains F, and the O atom from which it parts gains H. The proton goes by way of H₂O, which takes it and gives up one of its own.", "site_and_mechanism": "by a relay", "bonds_to_form": ["Si82–F116", "O118–H117", "O111–H119"], "bonds_to_break": ["F116–H117", "O118–H119", "Si82–O111"]}, "outcome": "Two saddles were found on the path. The step's largest rise is from the adsorbed complex to the products apart.", "values": [{"quantity": "barrier", "definition": "The energy of saddle 2 less that of the adsorbed complex. It's the path's largest rise from a minimum to a later saddle. The path itself starts 0.48 eV above the latter, and no barrier between those two was calculated.", "eV": {"r²SCAN+rVV10": 1.26, "HSE06-D3(BJ)": 1.36, "rev-vdW-DF2": 1.26, "RPBE": 1.34}, "agreement": "The slab's 3 methods with dispersion span 0.10 eV, or 8% of r²SCAN+rVV10's value.", "zero_point_term_to_add_eV": {"r²SCAN+rVV10": 0.12}}, {"quantity": "saddle's energy from the gas", "definition": "The energy of saddle 2 less that of the reactants apart. It's negative where the saddle lies below the gas's level.", "eV": {"r²SCAN+rVV10": -0.42, "HSE06-D3(BJ)": -0.18, "rev-vdW-DF2": -0.32, "RPBE": 0.49}, "agreement": "The slab's 3 methods with dispersion agree on the sign, and span 0.24 eV, or 57% of r²SCAN+rVV10's value. RPBE, without dispersion, has the opposite sign to r²SCAN+rVV10.", "zero_point_term_to_add_eV": {"r²SCAN+rVV10": 0.24}}, {"quantity": "reverse barrier", "definition": "The energy of saddle 2 less that of the path's end. It's the largest such rise on the way back from the path's end.", "eV": {"r²SCAN+rVV10": 0.73, "HSE06-D3(BJ)": 0.77, "rev-vdW-DF2": 0.65, "RPBE": 0.87}, "agreement": "The slab's 3 methods with dispersion span 0.12 eV, or 16% of r²SCAN+rVV10's value.", "zero_point_term_to_add_eV": {"r²SCAN+rVV10": 0.06}}, {"quantity": "largest rise", "definition": "Each method's own largest rise from one state to a later one, between the reactants and the products, among the states that it calculated. In r²SCAN+rVV10 it's from the adsorbed complex to the products apart.", "eV": {"r²SCAN+rVV10": 1.4, "HSE06-D3(BJ)": 1.36, "rev-vdW-DF2": 1.34, "RPBE": 1.34}, "agreement": "The slab's 3 methods with dispersion span 0.06 eV, or 4% of r²SCAN+rVV10's value.", "zero_point_term_to_add_eV": {"r²SCAN+rVV10": -0.11}}, {"quantity": "adsorption energy", "definition": "The energy of the adsorbed complex less that of the reactants apart. It's negative where the gas binds, before it reacts. Only places near the reacting sites were searched.", "eV": {"r²SCAN+rVV10": -1.68, "HSE06-D3(BJ)": -1.54, "rev-vdW-DF2": -1.58, "RPBE": -0.85}, "agreement": "The slab's 3 methods with dispersion agree on the sign, and span 0.14 eV, or 8% of r²SCAN+rVV10's value. RPBE, without dispersion, has the same sign as r²SCAN+rVV10.", "zero_point_term_to_add_eV": {"r²SCAN+rVV10": 0.12}}, {"quantity": "reaction energy", "definition": "The energy of the products apart less that of the reactants apart. It's negative where the step releases energy. The surface after was relaxed from this path's end, and may not be in its lowest form.", "eV": {"r²SCAN+rVV10": -0.28, "HSE06-D3(BJ)": -0.24, "rev-vdW-DF2": -0.25, "RPBE": -0.38}, "agreement": "The slab's 3 methods with dispersion agree on the sign, and span 0.04 eV, or 14% of r²SCAN+rVV10's value. RPBE, without dispersion, has the same sign as r²SCAN+rVV10.", "zero_point_term_to_add_eV": {"r²SCAN+rVV10": 0.01}}, {"quantity": "reaction energy before anything leaves", "definition": "The energy of the path's end less that of the reactants apart.", "eV": {"r²SCAN+rVV10": -1.15, "HSE06-D3(BJ)": -0.95, "rev-vdW-DF2": -0.97, "RPBE": -0.37}, "agreement": "The slab's 3 methods with dispersion agree on the sign, and span 0.20 eV, or 17% of r²SCAN+rVV10's value. RPBE, without dispersion, has the same sign as r²SCAN+rVV10.", "zero_point_term_to_add_eV": {"r²SCAN+rVV10": 0.18}}, {"quantity": "desorption energy of what leaves", "definition": "The energy of the products apart less that of the path's end. It includes the surface's relaxation afterwards, and no barrier to it was searched for.", "eV": {"r²SCAN+rVV10": 0.87, "HSE06-D3(BJ)": 0.71, "rev-vdW-DF2": 0.73, "RPBE": 0.0}, "agreement": "The slab's 3 methods with dispersion agree on the sign, and span 0.16 eV, or 18% of r²SCAN+rVV10's value.", "zero_point_term_to_add_eV": {"r²SCAN+rVV10": -0.17}}], "rate_constants": {"about": "log₁₀ of rates in s⁻¹ over one saddle at one site, by harmonic transition-state theory. Each takes its method's energies, and r²SCAN+rVV10's quantum vibrations of the atoms that the zero-point terms cover, with those under 50 cm⁻¹ raised to that. The spread is that of the methods with dispersion. It isn't the whole error, since tunnelling, other paths, anharmonic motion and the other atoms' entropy are left out. None is given where a barrier is too low for the theory, or from a molecule that the method binds by under 3kT. They haven't been checked against measurements, and aren't rates of growth or etching.", "tables": [{"of": "From the adsorbed complex over saddle 2. The molecule can desorb instead, so this doesn't rank gases by how readily they react. The products lie above this saddle, so the whole step can be far slower.", "rates": [{"celsius": 25, "log10_per_second": {"r²SCAN+rVV10": -11.6, "HSE06-D3(BJ)": -13.2, "rev-vdW-DF2": -11.5, "RPBE": -12.9}, "spread_in_decades": 1.7}, {"celsius": 250, "log10_per_second": {"r²SCAN+rVV10": -1.7, "HSE06-D3(BJ)": -2.6, "rev-vdW-DF2": -1.7, "RPBE": -2.5}, "spread_in_decades": 0.9}, {"celsius": 600, "log10_per_second": {"r²SCAN+rVV10": 3.5, "HSE06-D3(BJ)": 2.9, "rev-vdW-DF2": 3.5, "RPBE": 3.0}, "spread_in_decades": 0.6}]}, {"of": "Backwards from the path's end over saddle 2. The molecule can desorb instead, so this doesn't rank gases by how readily they react.", "rates": [{"celsius": 25, "log10_per_second": {"r²SCAN+rVV10": -2.3, "HSE06-D3(BJ)": -2.9, "rev-vdW-DF2": -0.9, "RPBE": null}, "spread_in_decades": 2.0}, {"celsius": 250, "log10_per_second": {"r²SCAN+rVV10": 3.0, "HSE06-D3(BJ)": 2.6, "rev-vdW-DF2": 3.8, "RPBE": null}, "spread_in_decades": 1.2}, {"celsius": 600, "log10_per_second": {"r²SCAN+rVV10": 5.7, "HSE06-D3(BJ)": 5.5, "rev-vdW-DF2": 6.2, "RPBE": null}, "spread_in_decades": 0.7}]}]}, "notes": ["Where two minima follow each other on the path, the saddle between them wasn't located. They can differ in conformation or in bonding.", "A separate search over sites and conformers found no product of this equation alone that lies more than 0.05 eV below this path's.", "The first search's path had its top at -0.42 eV from the reactants apart in r²SCAN+rVV10, and a saddle at which none of the step's bonds was clearly changing. So the search was repeated from another seed. That gave a path whose saddles and end reach -0.40 eV, and whose reaction energy, with any further reactions, is -0.28 eV. It was less sound or not clearly better, so this record gives the first. The first's reaction energy is -0.28 eV."], "states": {"about": "All of these are r²SCAN+rVV10's, unless a key names another method. An atom's number is its place in the cell, and a bonded neighbour is any atom within about 1.3 times the sum of the covalent radii, which at a saddle can be a mere contact. Energies count from the surface before the step, with any arriving gas far away. An imaginary wavenumber is from DFT's curvature along a direction that the optimiser's model gave, so its size is roughly a lower limit. Stiff vibrations are the harmonic ones above 1300 cm⁻¹, of the atoms around the reacting bonds alone. A slab's gap and edges are those of the whole thin slab at its k-points, surface states and underside included, so they aren't the material's own. Where a molecule has no bound empty level, its LUMO is a state of its box. The dipole is the whole cell's, and is positive where its positive end is on top. Bader's charges are from VASP's smooth valence density, in basins that critic2 found, and in tests lay up to 0.23 e from those of our DFT code (about 6% of Si's, and 10% of H's). ", "in_order": [{"state": "the surface before the step", "is": "a minimum", "lengths_Å": {"Si82–O111": 1.62}, "stiff_vibrations_per_cm": [3525, 3576, 3582], "bonded_neighbours_Å": {"Si82": "O111 1.62, O69 1.66, N85 1.70, N81 1.73", "O111": "H112 0.97, Si82 1.62"}, "bader_charges_e": {"Si82": 3.17, "O111": -1.49}, "gap_eV": {"r²SCAN+rVV10": 4.44, "HSE06-D3(BJ)": 5.19}, "band_edges_from_the_vacuum_eV": {"r²SCAN+rVV10": {"highest_filled": -5.58, "lowest_empty": -1.15}, "HSE06-D3(BJ)": {"highest_filled": -6.25, "lowest_empty": -1.06}}, "dipole_e_Å": -0.11}, {"state": "the first arriving gas", "is": "a molecule of HF", "lengths_Å": {"F116–H117": 0.92}, "stiff_vibrations_per_cm": [4055], "bonded_neighbours_Å": {"F116": "H117 0.92", "H117": "F116 0.92"}, "bader_charges_e": {"F116": -0.77, "H117": 0.77}, "homo_lumo_gap_eV": {"r²SCAN+rVV10": 9.72, "HSE06-D3(BJ)": 10.73}}, {"state": "the second arriving gas", "is": "a molecule of H₂O", "lengths_Å": {"O118–H119": 0.96}, "stiff_vibrations_per_cm": [1629, 3778, 3882], "bonded_neighbours_Å": {"O118": "H119 0.96, H120 0.96", "H119": "O118 0.96"}, "bader_charges_e": {"O118": -1.25, "H119": 0.62}, "homo_lumo_gap_eV": {"r²SCAN+rVV10": 7.19, "HSE06-D3(BJ)": 7.95}}, {"state": "the adsorbed complex", "is": "a minimum off the path, the lowest that was found with the gas whole, which may lie at another site", "energy_eV": -1.68, "lengths_Å": {"O118–H117": 4.0, "F116–H117": 1.09, "O118–H119": 0.96, "H117–N113": 1.35, "F116–H110": 1.61}, "stiff_vibrations_per_cm": [1322, 1494, 1657, 3322, 3511, 3591, 3626, 3814], "bonded_neighbours_Å": {"H110": "O109 0.98", "N113": "H114 1.02, H115 1.02, H117 1.35, Si84 1.76", "F116": "H117 1.09", "H117": "F116 1.09, N113 1.35", "O118": "H119 0.96, H120 0.99", "H119": "O118 0.96"}, "bader_charges_e": {"H110": 0.72, "N113": -1.62, "F116": -0.8, "H117": 0.67, "O118": -1.31, "H119": 0.63, "sum over the atoms from the gas": -0.16}, "gap_eV": {"r²SCAN+rVV10": 4.49, "HSE06-D3(BJ)": 5.28}, "dipole_e_Å": -0.21, "other_bonds_since_the_reactants": "N113–H117 formed"}, {"state": "the path's start", "is": "a minimum", "energy_eV": -1.19, "lengths_Å": {"Si82–F116": 3.83, "O118–H117": 1.5, "O111–H119": 1.81, "F116–H117": 0.98, "O118–H119": 0.98, "Si82–O111": 1.64}}, {"state": "saddle 1", "is": "a saddle", "energy_eV": -0.48, "lengths_Å": {"Si82–F116": 1.96, "O118–H117": 1.06, "O111–H119": 1.38, "F116–H117": 1.37, "O118–H119": 1.09, "Si82–O111": 1.69}, "angles_deg": {"H117–F116–Si82": 109, "O111–Si82–F116": 81, "F116–H117–O118": 152, "H119–O118–H117": 89, "O118–H119–O111": 156, "Si82–O111–H119": 114}, "imaginary_wavenumber_per_cm": 349, "bonded_neighbours_Å": {"Si82": "O111 1.69, O69 1.76, N85 1.73, N81 1.73, F116 1.96", "O111": "H112 1.00, Si82 1.69", "F116": "Si82 1.96", "H117": "O118 1.06", "O118": "H120 0.98, H117 1.06, H119 1.09", "H119": "O118 1.09"}, "bader_charges_e": {"Si82": 3.18, "O111": -1.46, "F116": -0.83, "H117": 0.7, "O118": -1.32, "H119": 0.68}, "gap_eV": {"r²SCAN+rVV10": 4.28, "HSE06-D3(BJ)": 5.01}, "dipole_e_Å": -0.07}, {"state": "intermediate 1", "is": "a minimum", "energy_eV": -0.7, "lengths_Å": {"Si82–F116": 1.74, "O118–H117": 0.97, "O111–H119": 1.02, "F116–H117": 1.91, "O118–H119": 1.57, "Si82–O111": 1.75}}, {"state": "intermediate 2", "is": "a minimum", "energy_eV": -0.69, "lengths_Å": {"Si82–F116": 1.71, "O118–H117": 0.97, "O111–H119": 1.02, "F116–H117": 2.69, "O118–H119": 1.57, "Si82–O111": 1.77}}, {"state": "saddle 2", "is": "a saddle", "energy_eV": -0.42, "lengths_Å": {"Si82–F116": 1.69, "O118–H117": 0.97, "O111–H119": 1.03, "F116–H117": 2.21, "O118–H119": 1.54, "Si82–O111": 1.89}, "angles_deg": {"H117–F116–Si82": 117, "O111–Si82–F116": 78, "F116–H117–O118": 114, "H119–O118–H117": 99, "O118–H119–O111": 169, "Si82–O111–H119": 108}, "stiff_vibrations_per_cm": [1644, 1670, 2615, 3408, 3511, 3551, 3704, 3751], "bonded_neighbours_Å": {"Si82": "F116 1.69, N85 1.71, N81 1.75, O69 1.76, O111 1.89", "O111": "H112 0.97, H119 1.03, Si82 1.89", "F116": "Si82 1.69", "H117": "O118 0.97", "O118": "H117 0.97, H120 0.98", "H119": "O111 1.03"}, "bader_charges_e": {"Si82": 3.19, "O111": -1.39, "F116": -0.86, "H117": 0.66, "O118": -1.31, "H119": 0.69}, "gap_eV": {"r²SCAN+rVV10": 4.32, "HSE06-D3(BJ)": 5.09}, "dipole_e_Å": -0.09}, {"state": "the path's end", "is": "a minimum", "energy_eV": -1.15, "lengths_Å": {"Si82–F116": 1.6, "O118–H117": 0.96, "O111–H119": 0.97, "F116–H117": 3.28, "O118–H119": 1.88, "Si82–O111": 3.58}, "stiff_vibrations_per_cm": [1618, 1646, 3524, 3534, 3564, 3715, 3766, 3849], "bonded_neighbours_Å": {"Si82": "F116 1.60, O69 1.64, N85 1.69, N81 1.70", "O111": "H112 0.97, H119 0.97", "F116": "Si82 1.60", "H117": "O118 0.96", "O118": "H117 0.96, H120 0.97", "H119": "O111 0.97"}, "bader_charges_e": {"Si82": 3.18, "O111": -1.29, "F116": -0.86, "H117": 0.66, "O118": -1.29, "H119": 0.66}, "gap_eV": {"r²SCAN+rVV10": 4.31, "HSE06-D3(BJ)": 4.9}, "dipole_e_Å": 0.2}, {"state": "the surface after the step", "is": "a minimum", "lengths_Å": {"Si82–F116": 1.59}, "stiff_vibrations_per_cm": [3519, 3563], "bonded_neighbours_Å": {"Si82": "F116 1.59, O69 1.64, N85 1.69, N81 1.71", "F116": "Si82 1.59"}, "bader_charges_e": {"Si82": 3.18, "F116": -0.85}, "gap_eV": {"r²SCAN+rVV10": 4.44, "HSE06-D3(BJ)": 5.19}, "band_edges_from_the_vacuum_eV": {"r²SCAN+rVV10": {"highest_filled": -5.53, "lowest_empty": -1.1}, "HSE06-D3(BJ)": {"highest_filled": -6.2, "lowest_empty": -1.01}}, "dipole_e_Å": -0.08}, {"state": "the first leaving gas", "is": "a molecule of H₂O", "lengths_Å": {"O111–H119": 0.96}, "stiff_vibrations_per_cm": [1629, 3779, 3883], "bonded_neighbours_Å": {"O111": "H119 0.96, H112 0.96", "H119": "O111 0.96"}, "bader_charges_e": {"O111": -1.24, "H119": 0.61}, "homo_lumo_gap_eV": {"r²SCAN+rVV10": 7.2, "HSE06-D3(BJ)": 7.96}}, {"state": "the second leaving gas", "is": "a molecule of H₂O", "lengths_Å": {"O118–H117": 0.96}, "stiff_vibrations_per_cm": [1636, 3787, 3891], "bonded_neighbours_Å": {"H117": "O118 0.96", "O118": "H120 0.96, H117 0.96"}, "bader_charges_e": {"H117": 0.62, "O118": -1.25}, "homo_lumo_gap_eV": {"r²SCAN+rVV10": 7.19, "HSE06-D3(BJ)": 7.96}}]}, "structures": {"about": "Positions in Å of the reacting groups and the atoms that hold them, with the vacuum along +z. The minima and saddles are r²SCAN+rVV10's. The slab is periodic in its plane, so two bonded atoms may be printed a cell apart.", "the path's start": "O69 3.19 4.83 14.11; N81 0.61 4.56 15.14; Si82 2.23 5.01 15.45; N85 2.34 6.67 15.80; O111 2.79 4.08 16.68; H112 3.48 3.44 16.39; F116 -0.38 5.17 18.25; H117 0.05 4.29 18.30; O118 0.82 3.00 18.29; H119 1.61 3.23 17.76; H120 0.39 2.25 17.85", "saddle 1": "O69 3.05 4.76 14.26; N81 0.57 4.46 15.11; Si82 2.10 4.94 15.73; N85 2.38 6.64 15.83; O111 2.96 3.82 16.65; H112 3.59 3.26 16.11; F116 1.14 5.12 17.43; H117 1.01 3.88 18.01; O118 1.32 2.88 18.17; H119 2.17 3.07 17.50; H120 0.70 2.26 17.72", "saddle 2": "O69 3.12 4.77 14.28; N81 0.67 4.49 15.11; Si82 2.20 5.02 15.75; N85 2.35 6.72 15.83; O111 3.78 4.48 16.64; H112 4.46 4.29 15.98; F116 1.62 4.66 17.30; H117 2.19 2.72 18.17; O118 2.99 2.33 17.80; H119 3.57 3.60 17.14; H120 2.66 1.76 17.07", "the path's end": "O69 3.23 4.80 14.20; N81 0.57 4.56 15.14; Si82 2.18 5.04 15.44; N85 2.31 6.68 15.79; O111 5.47 5.69 16.69; H112 4.99 5.43 15.90; F116 2.64 4.19 16.72; H117 4.22 4.32 19.59; O118 4.52 3.97 18.75; H119 5.10 5.16 17.42; H120 3.72 3.74 18.26"}, "notes_on_the_results": {"doubts": ["The path's start lies 0.48 eV above the adsorbed complex. No path up to it was converged, so a higher saddle may lie there.", "At saddle 2 none of the step's own bonds is clearly forming or breaking: each is either well beyond a bond's length or little changed by the unstable mode, in which H112 moves most. So it's either a very loose saddle or that of another motion on the way, such as a group's turning. Values that rest on it are this path's, and a better path may lie lower."]}, "run_times": ["search for the step's paths with the learned potential PET-MAD and D3(BJ), 2 runs (120 atoms): 7,408 to 15,405 s each on 16 vCPUs (AMD EPYC).", "starts for a second search with the learned potential PET-MAD and D3(BJ), 2 runs (120 atoms): 307 to 503 s each on 8 vCPUs (AMD EPYC, Intel Xeon).", "searches for saddles and their ends with a learned potential, and not DFT, 2 runs (120 atoms): 164 to 166 s each on one shared H100.", "single points on a second search's paths with the learned potential PET-MAD and D3(BJ), 2 runs (120 atoms): 227 to 239 s each on 4 vCPUs (AMD EPYC, Intel Xeon).", "r²SCAN+rVV10 relaxation in VASP, with the learned potential PET-MAD choosing the steps, 16 runs (114 to 120 atoms): 211 to 1,056 s each on 32 vCPUs (AMD EPYC, Intel Xeon).", "r²SCAN+rVV10 single point in VASP, after a rough start in RPBE, 27 runs (114 to 120 atoms): 200 to 1,753 s each on 32 vCPUs (AMD EPYC, Intel Xeon).", "r²SCAN+rVV10 relaxation of a molecule in VASP, with the learned potential PET-MAD choosing the steps, 6 runs (2 to 3 atoms): 79 to 159 s each on 8 vCPUs (AMD EPYC).", "r²SCAN+rVV10 single point of a molecule in VASP, after a rough start in RPBE, 6 runs (2 to 3 atoms): 91 to 107 s each on 8 vCPUs (AMD EPYC).", "r²SCAN+rVV10 search for saddles and their ends in VASP, with the learned potential PET-MAD choosing the steps, 2 runs (120 atoms): 7,234 to 7,564 s each on 32 vCPUs (AMD EPYC, Intel Xeon).", "search for the lowest product with the learned potential PET-MAD and D3(BJ), 2 runs (117 to 120 atoms): 263 to 384 s each on 16 vCPUs (AMD EPYC).", "first guesses at the step's saddles with the learned potential PET-MAD and D3(BJ) (117 atoms): 427 s on 16 vCPUs (AMD EPYC).", "relaxations with a learned potential, and not DFT (114 atoms): 20 s on one shared H100.", "checks of the proposed structures with the learned potential PET-MAD and D3(BJ) (117 atoms): 44 s on 8 vCPUs (Intel Xeon).", "rev-vdW-DF2 single point of a molecule in VASP, after a rough start in RPBE, 6 runs (2 to 3 atoms): 31 to 38 s each on 8 vCPUs (AMD EPYC, Intel Xeon).", "RPBE single point of a molecule in VASP, after a rough start in RPBE, 6 runs (2 to 3 atoms): 19 to 21 s each on 8 vCPUs (AMD EPYC, Intel Xeon).", "HSE06-D3(BJ) single point of a molecule in VASP, after a rough start in RPBE, 6 runs (2 to 3 atoms): 25 to 31 s each on 8 vCPUs (AMD EPYC, Intel Xeon).", "rev-vdW-DF2 single point in VASP, after a rough start in RPBE, 12 runs (114 to 120 atoms): 135 to 238 s each on 16 vCPUs (AMD EPYC, Intel Xeon).", "RPBE single point in VASP, after a rough start in RPBE, 12 runs (114 to 120 atoms): 126 to 185 s each on 16 vCPUs (AMD EPYC, Intel Xeon).", "HSE06-D3(BJ) single point in VASP, after a rough start in RPBE, 12 runs (114 to 120 atoms): 242 to 698 s each on 32 vCPUs (AMD EPYC, Intel Xeon).", "r²SCAN+rVV10 force constants by finite differences in VASP, 12 runs (114 to 120 atoms): 2,534 to 8,924 s each on 32 vCPUs (AMD EPYC, Intel Xeon).", "r²SCAN+rVV10 force constants by finite differences in VASP, 6 runs (2 to 3 atoms): 263 to 425 s each on 8 vCPUs (AMD EPYC, Intel Xeon).", "search for adsorbed complexes with the learned potential PET-MAD and D3(BJ), 3 runs (120 atoms): 1,027 to 1,386 s each on 16 vCPUs (AMD EPYC)."]}